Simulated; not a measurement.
{"formula": "La3EuHf4O14", "space_group": "R-3m", "property": "magnetic ordering temperature, exchange couplings and magnons", "method": {"name": "r²SCAN+U (U = 5.4 eV on Eu) linear response, with a classical Monte Carlo", "program": "The DFT code and UppASD 6.0.2", "known_error": "Our tests had too few crystals with such spins to give its error."}, "notes": ["These values belong to the calculated collinear order, which may well not be the real one, and another order would have others.", "The spins are turned slightly, with all the electrons free to relax, and the energy is mapped on E = −Σ J e·e over pairs of unit vectors, so a positive J favours parallel spins.", "The response is on a k-mesh of 64 points, with 232 empty bands and a smearing of 0.05 eV.", "The values leave out spin–orbit coupling.", "The remaining notes are on the crystal's structure and ground state.", "r²SCAN puts Eu's filled 4f levels too high, which narrows the gap of a compound of divalent Eu or closes it, and its volume can be 5% too small. It also binds trivalent Eu too weakly, by about 0.6 eV for each Eu atom beyond its usual error, in our test against measurement.", "Beside the open 4f shell of trivalent Ce, Eu or Yb, the gap in r²SCAN usually opens at the 4f levels, and was 4 to 8 times too narrow in our tests on five oxides.", "r²SCAN can choose the wrong magnetic order, or give one to a crystal that really has none."], "caution": "Some of these results are doubtful; see the notes after them.", "values": {"curie_temperature_K": null}, "structure": {"cell": {"a": 7.587, "c": 18.561}, "sites": [["La", "9d", 0.5, 0, 0.5], ["Eu", "3a", 0, 0, 0], ["Hf", "3b", 0, 0, 0.5], ["Hf", "9e", 0.5, 0, 0], ["O", "6c", 0, 0, 0.1212], ["O", "18h", 0.1372, 0.8628, 0.4436], ["O", "18h", 0.1379, 0.8621, 0.6933]], "relaxed_in": "r²SCAN", "starting_structure": "a guess, made by putting other elements into another crystal's structure, and relaxing or resizing it with learned potentials"}, "ground_state": {"method": "r²SCAN", "program": "dft", "energy_above_hull_meV_per_atom": 0, "magnetic_order": "ferromagnetic", "kind_of_order_is_decided_in_this_method": false}, "notes_on_the_results": {"notes": ["In this calculation it is an insulator. Its spins are Eu 6.00 μB, with what they induce around them.", "No coupling reaches 0.01 meV, so its spins are as good as free, and there are no values.", "In our tests this response put near neighbours' couplings up to about 4 meV too far in favour of the order that it started from. With couplings as weak as these, that can decide whether the order is stable, and raise its temperature and its magnons' energies and speeds.", "The remaining notes are on the crystal's structure and ground state.", "Its Eu has a moment of about 6 μB, which marks it as trivalent, or nearly so. The real trivalent ion has no moment in its ground state, since its orbital moment, which is left out here, cancels its spin. r²SCAN also puts its one empty majority-spin 4f level at or just above the Fermi level, which closes any real gap or makes it far too narrow.", "The magnetic order is undecided, since the lowest states are too close to rank with confidence. The spins lie 7.6 Å or more apart and hardly couple, so they would be paramagnetic at all but the lowest temperatures.", "The gap depends on the order: in r²SCAN and on the same k-points, another state, with opposed spins and no net moment, has a gap that is 0.07 eV wider."]}, "run_times": {"this_property": ["r²SCAN+U single point (22 atoms, 4×4×4 k-mesh, spin-polarised, light settings): 30 s on 4 vCPUs (Intel Xeon).", "r²SCAN+U single point with exchange couplings (22 atoms, 4×4×4 k-mesh, spin-polarised): 2.4 min on 16 vCPUs (Intel Xeon).", "Together these used 41 vCPU-minutes."]}}